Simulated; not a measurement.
{"formula": "HoS", "space_group": "Fm-3m", "property": "surface energy and work function", "of": {"face": "(1 1 1)", "termination": "half a plane of S, with Ho at 1.58 Å beneath it as cut"}, "method": {"name": "r²SCAN on a slab", "program": "our DFT code", "known_error": "In our r²SCAN tests, work functions were 0.2 eV too low on average and up to 0.7 (37 faces of 16 crystals), and five elements' mean surface energies within 21% of measurement; compounds' are untested."}, "notes": ["The surface stress is rough: in our test on one face of a metal, it went from 0.8 to 1.9 N/m with the mesh and the thickness.", "The cut leaves half of one plane on each side, and a face that ends in a whole plane can have very different values.", "The cut breaks 23.2 Ho–S (2.74 Å) bonds per nm², for the two new faces together.", "The slab is bare and stoichiometric. A learned potential (PET-OMat) chose its cut and starting positions, from which r²SCAN relaxed it. A reconstruction may have been missed, and no other thickness was tried.", "The remaining notes are on the crystal's structure and ground state.", "Ho is calculated as trivalent, with its 4f electrons held in the core, so their moment and levels are left out. Its PAW file is pslibrary's, regenerated with an added f projector that was set by agreement with VASP."], "values": {"surface_energy_J_per_m2": 1.21, "work_function_eV": 4.44, "tensile_surface_stress_averaged_over_directions_N_per_m": 1.1, "outer_atoms_move_out_from_slab_middle_A": {"S": -0.07}}, "structure": {"cell": {"a": 5.47}, "sites": [["Ho", "4a", 0, 0, 0], ["S", "4b", 0.5, 0.5, 0.5]], "relaxed_in": "r²SCAN", "starting_structure": "a measured one from the Crystallography Open Database", "slab": {"atoms": 20, "thickness_A": 15.8, "surface_cell": {"a": 3.87, "b": 6.7, "gamma": 90.0}}}, "ground_state": {"method": "r²SCAN", "program": "our DFT code", "energy_above_hull_meV_per_atom": 0, "magnetic_order_without_4f_moments": "none"}, "notes_on_the_results": {"notes": ["Another cut of this face gives 1.28 J/m², as the mean of its two sides."]}, "run_times": {"this_property": ["The learned potential PET-OMat, first guess at the structure, which DFT may not use (2 atoms): 10 s on 4 vCPUs (AMD EPYC).", "The learned potential PET-OMat, screening and relaxations of candidate slabs, 3 runs (at most 112 atoms): from 24 s (1 face) to 39 s (7 faces) on 16 vCPUs (AMD EPYC), summing to 92 s.", "Our DFT code, r²SCAN relaxation in a fixed cell, 5 runs (cell with vacuum, 5 steps): from 10 s (10 atoms, 100 k-points) to 35 s (32 atoms, 35 k-points) on 16 vCPUs (AMD EPYC), summing to 1.7 min.", "Our DFT code, r²SCAN single point, 7 runs: from 18 s (2 atoms, 4,116 k-points) to 49 s (4 atoms, 2,380 k-points) on 4 vCPUs (AMD EPYC), summing to 3.8 min.", "Our DFT code, r²SCAN single point, 3 runs (cell with vacuum): from 22 s (16 atoms, 140 k-points) to 2.0 min (32 atoms, 70 k-points) on 16 vCPUs, summing to 3.0 min.", "Together these used 1.9 vCPU-hours.", "These runs were for 5 cuts of its faces together."]}}